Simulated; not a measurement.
{"formula": "AlCl3·6H2O", "space_group": "R-3c", "property": "spin–orbit splittings at the band edges", "method": {"name": "r²SCAN with spin–orbit coupling", "program": "dft", "known_error": "In our tests on 11 semiconductors with no atom heavier than tellurium, r²SCAN's split-off energies were typically 5% under the measured ones (in Carrier and Wei, arXiv:cond-mat/0403409), while its gaps are usually too narrow, and its spin splittings have had only one test against measurement (Sakano et al., arXiv:1205.3005)."}, "notes": ["The bands, and so the gap, were made self-consistent with spin–orbit coupling, with no atom moved.", "The crystal has an inversion, which with time reversal keeps every level twofold, so no band's spins are split.", "The remaining notes are on the crystal's structure and ground state.", "In a crystal of molecules, the gap in r²SCAN+rVV10 was typically 35 to 45% narrower than by G₀W₀ in our tests."], "structure": {"cell": {"a": 11.926, "c": 11.228}, "sites": [["Al", "6b", 0, 0, 0], ["O", "36f", 0.034, 0.1417, 0.0974], ["H", "36f", 0.0052, 0.2027, 0.4089], ["H", "36f", 0.0733, 0.1854, 0.6483], ["Cl", "18e", 0.7273, 0, 0.25]], "relaxed_in": "r²SCAN+rVV10", "starting_structure": "a measured one from the Crystallography Open Database"}, "values": {"r²SCAN_gap_without_the_coupling_eV": 5.81, "r²SCAN_gap_with_the_coupling_eV": 5.8, "valence_top_at": "Γ", "conduction_bottom_at": "Γ", "valence_spin_splitting_meV": 0, "valence_spin_splitting_coefficient_α_eV_Å": 0, "conduction_spin_splitting_meV": 0, "conduction_spin_splitting_coefficient_α_eV_Å": 0}, "ground_state": {"method": "r²SCAN+rVV10", "program": "dft", "energy_above_hull_meV_per_atom": 0, "magnetic_order": "none"}, "notes_on_the_results": {"notes": ["Without the coupling, neither edge is a threefold level that lies clear of the other bands, so no split-off energy is given."]}, "run_times": {"this_property": ["r²SCAN single point (44 atoms, 3×3×3 k-mesh): 10 s on 4 vCPUs (AMD EPYC).", "r²SCAN single point (44 atoms, 100 k-points): 8 s on 16 vCPUs (AMD EPYC).", "r²SCAN single point with band energies (44 atoms, 3×3×3 k-mesh, bands at 23 k-points): 13 s on 16 vCPUs (AMD EPYC).", "r²SCAN single point with band energies (44 atoms, 3×3×3 k-mesh, bands at 3 k-points): 11 s on 4 vCPUs (AMD EPYC).", "r²SCAN+SOC single point with band energies (44 atoms, 3×3×3 k-mesh, with a search for the band edges over many further k-points): 18 s on 16 vCPUs (AMD EPYC).", "Together these used 12 vCPU-minutes."]}}